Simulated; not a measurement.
{"formula": "Ti6Ga2O", "space_group": "Fm-3m", "property": "elastic stiffness", "method": {"name": "r²SCAN, from the stresses under strains of about 1% with the atoms relaxed, at 0 K", "program": "dft", "known_error": "In our tests of r²SCAN on semiconductors and insulators without moments, the bulk modulus was typically 6% from the measured one (167 crystals), and the shear modulus 4%, mostly too high (57)."}, "notes": ["The constants are the independent ones, in Voigt's notation.", "The first three moduli are a polycrystal's, as Hill's means of Reuss's and Voigt's bounds, and they give the sound speeds and the Debye temperature. The hydrostatic bulk modulus is a single crystal's, in the limit of zero pressure. The minimum conductivity is Cahill's estimate of what vibrations alone would carry in the same solid fully disordered, at high temperature, and isn't the crystal's.", "An elastically stable crystal can still have unstable vibrations.", "The remaining notes are on the crystal's structure and ground state.", "In an intermetallic compound, boride, carbide or silicide of a transition metal, the gap in r²SCAN can be too wide as well as too narrow."], "caution": "Some of these results are doubtful; see the notes after them.", "values": {"bulk_modulus_GPa": 146, "shear_modulus_GPa": 60.4, "young_modulus_GPa": 159, "poisson_ratio": 0.32, "elastically_stable": true, "elastic_constants_GPa": {"C11": 184, "C12": 127, "C44": 99.9}, "density_g_per_cm3": 5.55, "hydrostatic_bulk_modulus_GPa": 146, "bulk_modulus_bounds_GPa": [146, 146], "shear_modulus_bounds_GPa": [49.6, 71.2], "universal_anisotropy_index": 2.2, "bulk_over_shear_modulus": 2.42, "young_moduli_along_x_y_z_GPa": [79.6, 79.6, 79.6], "linear_compressibilities_along_x_y_z_per_TPa": [2.28, 2.28, 2.28], "longitudinal_sound_speed_km_per_s": 6.39, "transverse_sound_speed_km_per_s": 3.3, "mean_sound_speed_km_per_s": 3.69, "debye_temperature_K": 449, "minimum_lattice_thermal_conductivity_W_per_m_K": 1.2}, "structure": {"cell": {"a": 8.091}, "sites": [["Ti", "24e", 0.2597, 0, 0], ["Ga", "8c", 0.25, 0.25, 0.25], ["O", "4a", 0, 0, 0]], "relaxed_in": "r²SCAN", "starting_structure": "a calculated one from the Alexandria database"}, "ground_state": {"method": "r²SCAN", "program": "dft", "energy_above_hull_meV_per_atom": 27, "magnetic_order": "none"}, "notes_on_the_results": {"notes": ["The crystal is so anisotropic that its polycrystal's shear modulus, and what follows from that, is only a rough guide."]}, "run_times": {"this_property": ["r²SCAN relaxation in a fixed cell for the elastic constants, 2 runs (9 atoms, 12×12×12 k-mesh, 4 steps): 57 s to 1.8 min each on 16 vCPUs."]}}